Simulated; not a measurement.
{"formula": "Ag2CdO4", "space_group": "I4_1/a", "property": "point defect", "of": {"defect": "In on Cd's site"}, "method": {"name": "r²SCAN supercell at one k-point, searched from several starting structures in PBEsol, corrected for its size, and set against HSE06's band edges", "program": "VASP 6.6.1, with our DFT code for the band edges and the permittivity, and pydefect 0.10.1 for the correction", "known_error": "Twenty donors' levels were 0.15 eV from measured ones on average, but the seven deeper than 0.1 eV were 0.4 off and the worst 1.4; formation energies were 0.5 eV off for Schottky and Frenkel pairs, nearly all in halides, and a like calculation of neutral oxygen vacancies was 0.8 eV off."}, "notes": ["Charges from +1 to −1 were calculated, in a supercell of 70 atoms whose images lie 10.0 Å apart. There, at one mean-value k-point, away from Γ, VASP relaxed ten defect structures with PBEsol, and then, with r²SCAN, the best at each charge that the defect held. A relaxation stops, often at its first step in the second functional, once it is predicted to gain under 4 meV more in the first or 8 meV in the second, and that gain is counted. One that runs out of steps may have up to 50 meV left. The size correction (after Kumagai and Oba) uses a static permittivity of 11.9 to 16.8 by axis.", "Only the nearest neighbours are listed, so longer bonds may be left out.", "The remaining notes are on the crystal's structure and ground state.", "The gap of an oxide of Zn, Cd, In or tetravalent Sn in r²SCAN is often half the real one."], "caution": "Some of these results are doubtful; see the notes after them.", "values": {"host_band_gap_eV": 2.15, "stable_charges": [1, 0], "further_charges_may_be_stable": true, "transition_levels": [{"charges": "+1/0", "above_valence_band_eV": null, "below_conduction_band_eV": null}], "formation_energy_with_fermi_level_at_valence_band_top_eV": {"+1": -1.23, "0": null}, "formation_energy_with_fermi_level_in_mid_gap_eV": -0.15, "growth_for_these_energies": {"chemical_potentials_from_elements_at_0_K_eV": {"In": -4.52, "Cd": -2.38}, "in_equilibrium_with": ["solid AgO from the Materials Project", "solid CdO from the Materials Project", "solid AgInO₂ from the Materials Project"]}, "unpaired_electrons": {"+1": 0, "0": 1}}, "structure": {"origin_choice": 2, "cell": {"a": 5.874, "c": 10.033}, "sites": [["Ag", "8c", 0, 0, 0], ["Cd", "4b", 0, 0.25, 0.625], ["O", "16f", 0.1541, 0.0503, 0.8245]], "relaxed_in": "r²SCAN", "starting_structure": "a guess, made by putting other elements into another crystal's structure, and relaxing or resizing it with learned potentials"}, "ground_state": {"method": "r²SCAN", "program": "our DFT code", "energy_above_hull_meV_per_atom": 0, "magnetic_order": "none"}, "notes_on_the_results": {"notes": ["Aligned by the mean electrostatic potential, HSE06's valence-band top lies 0.87 eV below r²SCAN's, and its conduction-band bottom 0.21 eV above r²SCAN's, whose gap is 1.08 eV with the supercell's settings. Unless it is said below, a deep level stays put while those edges move, so its depth changes by that edge's shift.", "It isn't known whether the defect can turn negative.", "At a charge of +1, it has 8 O at 2.29 to 2.44 Å, where Cd had 8 O at 2.40 to 2.49 Å. At a charge of 0 the defect has the localised electron. 29% of its orbital is on one Ag, with 41% in all on four O nearby. The Ag's 4 bonds to O, of 2.00 Å, lengthen by 0.10 Å.", "By these energies the crystal can't form from O₂ at 1000 K and 1 bar (−1.10 eV for O), so the growth that needs the least of that gas is taken, whether or not it is the best.", "The following capture's numbers are only for information, and aren't settled, since the energy of one of its two charges isn't. At a charge of 0 the defect can capture a hole from the valence-band top, which frees 1.98 eV. The atoms then move, by 1.7 amu^½ Å in mass-weighted distance, and give 0.40 eV to phonons, so the emission peaks at 1.57 eV. Of that relaxation, 0.07 eV is the correction for the cell's size, mostly for the ions' polarisation beyond it. The motion and its forces are only those within the cell. By the forces that set off that motion, the phonons' mean energy is 50 meV, and so the Huang–Rhys factor is 8.2. That makes the band 0.33 eV wide at half its height in the cold, and 0.39 eV at 300 K. The two states' parabolas cross 1.5 eV up, which is the classical barrier to capture without light. Any error in HSE06's gap passes into these energies.", "At a charge of −1 the extra electrons spread widely from each of the search's usual starting structures that settled in PBEsol, whose conduction band lies too low. So four distorted starting structures were relaxed again at a k-point where that band lies 0.27 eV higher. None gave a settled structure with those electrons localised in the gap. A DX centre isn't ruled out.", "At a charge of 0 the electron is loosely trapped. In our tests such ones came out up to 1.1 eV deeper than in HSE06, so that charge's energy and levels aren't settled.", "These numbers aren't settled, and are only for information. With the Fermi level at the valence-band top, the formation energy came out at 0.75 eV at a charge of 0. A localised carrier's energy is from an orbital of the distorted cell without it, and moves with its band edge from r²SCAN to HSE06. Counted from the valence-band top, the runs put the level (+1/0) at 1.98 eV.", "With the Fermi level less than 1.23 eV above the valence-band top its energy is below zero, so it would form until it had pushed the Fermi level back."]}, "run_times": {"this_property": ["Our DFT code, r²SCAN single point (14 atoms, 4×4×4 k-mesh): 5 s on 4 vCPUs (AMD EPYC).", "Our DFT code, HSE06 single point with band energies (14 atoms, 5×5×5 k-mesh, bands at 2 k-points): 81 s on 16 vCPUs (AMD EPYC).", "Our DFT code, r²SCAN single point with band energies (14 atoms, 5×5×5 k-mesh, bands at 4 k-points): 9 s on 4 vCPUs (AMD EPYC).", "Our DFT code, r²SCAN DFPT Γ-point phonons, permittivity and Born charges with their ground state (14 atoms, 128 k-points, further k-points of its own for the field's response): 59 s on 16 vCPUs (AMD EPYC).", "pydefect, finite-size charge corrections, 16 runs: 2 to 4 s each on 4 vCPUs, summing to 43 s.", "Its runs, timed or not, include those on the perfect crystal, and any on an element, but not those behind its hull of competing phases."]}}